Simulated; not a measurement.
{"formula": "Ba3Pd4Bi2Sb2", "space_group": "P-3m1", "property": "orbital make-up of the electronic states", "method": {"name": "r²SCAN+rVV10, with Löwdin's projections of the states", "program": "our DFT code", "known_error": "In our tests on 61 crystals, our DFT code and VASP agreed within 0.05 eV on a centre and 1 point on a share nine times in ten, but another choice of orbitals often changes a share by 10 to 60% of itself, and typically moves a centre by 0.1 eV, or by 0.3 for an early metal's d and 0.7 for a metal's p."}, "notes": ["Our DFT code projects the states on free atoms' orbitals, made orthogonal by Löwdin's method, and our own script averages over energy, so counts and shares are approximate.", "A shell's centre is the mean energy of the middle 80% of its filled states, over all its element's atoms, and its marks are the means around their 10% and 90% points. Its count includes its share of the bonds, so a formally empty shell has one too.", "Energies are from the Fermi level, and states are counted down to −12 eV, or −17 for Ba 5p, Bi 6s, Bi 6p, Sb 5s and Sb 5p. A shell may have gaps between its marks, so its centre is a mean and needn't be a level. Weight in a distant band can pull a mark far out, and the centre too.", "Densities of states are of both spins, and are converged to about 5%, except beside narrow peaks and in dips. Those at the Fermi level are averaged over about 0.1 eV, so beside a steep edge they take in its tail.", "The rest of the states lies in shells that aren't named, such as most elements' outer s, or in no orbital, as between the atoms. Most metals' empty p shells aren't projected on, so their neighbours' counts and shares take in part of that weight.", "The empty d shell of Ba is projected on for the shares, and not for the counts.", "The d shell of Ba is wide enough to take in part of the neighbours' states, so its weight at the Fermi level can be too high.", "These states are calculated without spin–orbit coupling, which would split Ba 5p, Bi 6p and Sb 5p."], "structure": {"cell": {"a": 4.607, "c": 17.605}, "sites": [["Ba", "1a", 0, 0, 0], ["Ba", "2c", 0, 0, 0.267], ["Pd", "2d", "1/3", "2/3", 0.1375], ["Pd", "2d", "1/3", "2/3", 0.5576], ["Bi", "2d", "1/3", "2/3", 0.4074], ["Sb", "2d", "1/3", "2/3", 0.8624]], "relaxed_in": "r²SCAN+rVV10", "starting_structure": "a calculated one from the Alexandria database"}, "values": {"filled_shells": {"Ba 5p": {"electrons_per_atom": 6.0, "centre_eV": -13.52, "lower_mark_eV": -13.8, "upper_mark_eV": -12.9}, "Pd 4d": {"electrons_per_atom": 9.4, "centre_eV": -2.85, "lower_mark_eV": -4.0, "upper_mark_eV": -1.5}, "Bi 6s": {"electrons_per_atom": 1.8, "centre_eV": -11.31, "lower_mark_eV": -11.9, "upper_mark_eV": -7.4}, "Bi 6p": {"electrons_per_atom": 3.6, "centre_eV": -2.83, "lower_mark_eV": -4.5, "upper_mark_eV": -0.6}, "Sb 5s": {"electrons_per_atom": 1.7, "centre_eV": -9.01, "lower_mark_eV": -9.5, "upper_mark_eV": -5.9}, "Sb 5p": {"electrons_per_atom": 4.2, "centre_eV": -2.09, "lower_mark_eV": -4.0, "upper_mark_eV": -0.3}}, "states_at_the_fermi_level_per_eV_per_atom": 0.46, "mean_states_per_eV_per_atom_in_ranges_from_the_fermi_level": {"−1.5 to 0 eV": 0.68, "−0.3 to 0 eV": 0.5, "0 to 0.3 eV": 0.55, "0 to 1.5 eV": 0.39}, "shares_at_the_fermi_level_percent": {"Bi 6p": 31, "Pd 4d": 25, "Sb 5p": 20, "Ba 5d": 16, "Bi 6s": 1, "Sb 5s": 1, "the rest": 7}, "states_at_the_fermi_level_per_eV_per_atom_of_its_element": {"Ba 5d": 0.27, "Pd 4d": 0.32, "Bi 6s": 0.026, "Bi 6p": 0.77, "Sb 5s": 0.018, "Sb 5p": 0.49}}, "ground_state": {"method": "r²SCAN+rVV10", "program": "our DFT code", "energy_above_hull_meV_per_atom": 95, "magnetic_order": "none"}, "notes_on_the_results": {"notes": ["Within 1.5 eV of the Fermi level the density of states, per eV and atom and averaged over about 0.1 eV, is highest (0.97) at −0.40 eV. Within 1.5 eV of the Fermi level it is lowest (0.25) at +1.20 eV."]}, "run_times": {"this_property": ["Our DFT code, r²SCAN+rVV10 single point with density of states, 2 runs (11 atoms, 243 k-points, 1,156-point k-mesh for the density of states): 43 to 45 s each on 16 vCPUs (Intel Xeon).", "Of these, the runs added for the analysis of the shells (methods run: r²SCAN+rVV10) used 11 vCPU-minutes.", "Of these, the runs added for the analysis of the Fermi level (methods run: r²SCAN+rVV10) used 12 vCPU-minutes.", "A calculation may also rest on runs that weren't added for it."]}}